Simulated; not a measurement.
{"formula": "SrPtBi3", "space_group": "Pmn2_1", "property": "Bader charges", "method": {"name": "r²SCAN+rVV10, with Bader's analysis of the density", "program": "our DFT code", "known_error": "In our tests on over 100 crystals, our DFT code's and VASP's mean charges of an element differed by 0.01 e in the median, and by about 0.3 e at most, in perchlorates, where our DFT code's match a calculation with all the electrons."}, "notes": ["Sites are numbered by element in the order of the structure's list, and are given only where an element's atoms differ by 0.05 e or more.", "A Bader charge is not an oxidation state: in a salt it's usually smaller, and in an alloy it also counts how the atoms share the space.", "Our own script averages the atoms' charges, and gives any maximum of the density on a bond between two like atoms of a non-metal or metalloid to those atoms.", "Electrons between the atoms, as in an electride, count as an atom's unless the density has a maximum there.", "The values leave out spin–orbit coupling."], "structure": {"cell": {"a": 7.057, "b": 6.464, "c": 6.531}, "sites": [["Sr", "2a", 0, 0.174, 0], ["Pt", "2a", 0, 0.5956, 0.2664], ["Bi", "2a", 0, 0.8861, 0.569], ["Bi", "4b", 0.2423, 0.3136, 0.4644]], "relaxed_in": "r²SCAN+rVV10", "starting_structure": "a calculated one from the Alexandria database"}, "values": {"mean_charges_e": {"Sr": 1.41, "Pt": -1.04, "Bi": -0.12}, "charges_of_unlike_sites_e": {"Bi1": -0.35, "Bi2": -0.01}, "mean_basin_volumes_Å3": {"Sr": 21.1, "Pt": 27.4, "Bi": 33.5}}, "ground_state": {"method": "r²SCAN+rVV10", "program": "our DFT code", "energy_above_hull_meV_per_atom": 97, "magnetic_order": "none"}, "repeats": [{"of": "Bader's analysis", "report": ["The program critic2 divided VASP's r²SCAN+rVV10 density of our DFT code's structure among the atoms by Bader's method.", "Bader charges, in e, as each element's mean: Sr +1.41, Pt −1.04 and Bi −0.12.", "Where an element's atoms differ, their charges by site are: Bi1 −0.35 and Bi2 −0.01."]}], "run_times": {"this_property": ["Our DFT code, r²SCAN+rVV10 single point with Bader charges (10 atoms, 300 k-points): 21 s on 16 vCPUs (AMD EPYC)."]}}